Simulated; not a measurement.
{"formula": "K6NiCl8", "space_group": "Fm-3m", "property": "effective masses", "method": {"name": "r²SCAN+U+rVV10 without spin–orbit coupling or phonons, as the bare bands' conductivity masses, averaged over each edge's carriers at 300 K", "program": "The DFT code and BoltzTraP2 26.3.1"}, "notes": ["The distance to the next band is the least at one k-point, among the states within 0.1 eV of the edge.", "A density-of-states mass is that of one band with both spins which would hold as many carriers.", "The moments are held in their order, which a real crystal may have lost at 300 K. Another order, even of nearly the same energy, can halve or double a heavy mass.", "These masses can depend strongly on the U, and with the same U two codes differed by a quarter in one of our tests. Real carriers in such a crystal may hop as small polarons, which are left out.", "The remaining notes are on the crystal's structure and ground state.", "In our tests on five chlorides and bromides, the gap in r²SCAN with a U was up to 1.5 eV too narrow.", "r²SCAN+U+rVV10 can choose the wrong magnetic order, or give one to a crystal that really has none."], "caution": "Some of these results are doubtful; see the notes after them.", "structure": {"cell": {"a": 12.231}, "sites": [["K", "24d", 0, 0.25, 0.25], ["Ni", "4a", 0, 0, 0], ["Cl", "8c", 0.25, 0.25, 0.25], ["Cl", "24e", 0.2024, 0, 0]], "relaxed_in": "r²SCAN+U+rVV10 (U = 2.4 eV on Ni)", "starting_structure": "a calculated one, made by putting other elements into a structure from the Materials Project or the Crystallography Open Database and relaxing it with the learned potential PET-OMat"}, "values": {"electron_mass_mₑ": 7.7, "electron_density_of_states_mass_mₑ": 5.5, "effective_density_of_conduction_states_at_300_K_per_cm3": 3.2e+20, "conduction_bottom_at": "X", "distance_to_the_next_conduction_band_of_its_spin_eV": 0.0, "distance_to_the_conduction_bottom_of_the_other_spin_eV": 1.23, "hole_mass_mₑ": 19, "hole_density_of_states_mass_mₑ": 11, "effective_density_of_valence_states_at_300_K_per_cm3": 9.5e+20, "valence_top_at": "X", "distance_to_the_next_valence_band_of_its_spin_eV": 0.0, "distance_to_the_valence_top_of_the_other_spin_eV": 0.29}, "ground_state": {"method": "r²SCAN+U+rVV10", "program": "dft", "energy_above_hull_meV_per_atom": 32, "magnetic_order": "ferromagnetic", "kind_of_order_is_decided_in_this_method": false}, "notes_on_the_results": {"notes": ["The remaining notes are on the crystal's structure and ground state.", "The magnetic order is undecided, since the lowest states are too close to rank with confidence. The spins lie 8.6 Å or more apart and hardly couple, so they would be paramagnetic at all but the lowest temperatures."], "on_the_method": {"known_error": "We have no test on magnets or on bands as narrow as its electrons' and holes', whose masses depend strongly on the functional and the U, and whose real carriers often hop as small polarons."}}, "run_times": {"this_property": ["r²SCAN+U+rVV10 single point with band energies, 4 runs (15 atoms, 108 k-points, spin-polarised): from 6 s (bands at 10 k-points) to 61 s (bands at 320 k-points) on 16 vCPUs, summing to 1.8 min.", "BoltzTraP2, band interpolation and Boltzmann transport (15 atoms, 15 bands, 42 irreducible k-points): 6 s on 4 vCPUs (AMD EPYC).", "Together these used 29 vCPU-minutes."]}}